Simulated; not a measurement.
{"formula": "Pd3AgAu", "space_group": "C2/m", "property": "band gap", "method": {"name": "HSE06, without phonons or spin–orbit coupling", "program": "dft", "known_error": "In our tests HSE06 closed several narrow gaps, of up to 0.3 eV, and an optical one of 0.75 eV. A zero can also be false where the real crystal has a lower symmetry."}, "caution": "The crystal's structure or ground state is in some doubt; see the notes after the results.", "structure": {"cell": {"a": 14.44, "b": 3.97, "c": 5.645, "beta": 101.51}, "sites": [["Pd", "4i", 0.0008, 0, 0.2549], ["Pd", "4i", 0.2002, 0, 0.3563], ["Pd", "4i", 0.4009, 0, 0.4506], ["Ag", "4i", 0.1991, 0, 0.8471], ["Au", "4i", 0.4001, 0, 0.9464]], "relaxed_in": "r²SCAN", "starting_structure": "a calculated one from the Alexandria database"}, "values": {"band_gap_eV": 0.0}, "ground_state": {"method": "r²SCAN", "program": "dft", "energy_above_hull_meV_per_atom": 14, "band_gap_eV": 0.0, "band_gap_with_spin_orbit_eV": 0.0, "magnetic_order": "ferromagnetic", "kind_of_order_is_decided_in_this_method": false}, "notes_on_the_results": {"notes": ["Neither spin has a gap at the Fermi level in HSE06.", "The remaining notes are on the crystal's structure and ground state.", "The magnetic order is undecided, since the lowest states are too close to rank with confidence. DFT often gives a metal weak moments that the real one lacks, so this one's may not be real.", "The moments vanish in a run with spin–orbit coupling, so the magnetic order that is given may exist only without it."]}, "run_times": {"this_property": ["HSE06 single point with band energies (10 atoms, 135 k-points, bands at 15 k-points, spin-polarised): 2.5 min on 16 vCPUs (AMD EPYC)."]}}